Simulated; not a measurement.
{"formula": "ScMn6GaSn5", "space_group": "P-6m2", "property": "Mössbauer parameters", "of": {"nucleus": "119Sn"}, "method": {"name": "r²SCAN", "program": "dft", "known_error": "In our tests its isomer shifts missed 27 measured ones by 0.12 mm/s on average, and its splittings were typically a quarter off, and too large for tin(II)."}, "notes": ["The parameters are for atoms at rest. Velocities are for the γ ray of 23.87 keV. The splitting has the sign of eQVzz, for the excited level's tabulated quadrupole moment Q of −132 mb (Stone, IAEA, INDC(NDS)-0833, 2021). A site's number counts its element's sites in the structure's order.", "The hyperfine field rests on the calculated magnetic order, leaves out its orbital and dipolar parts, and isn't given as a value. At Sb in Pd₂MnSb it was 15% too large (Phys. Rev. C 13, OSTI 7362589).", "The isomer shift is against CaSnO₃ or SnO₂, from the density at the nucleus by a straight line that is fitted to the measured shifts of 27 sites. How well it ranks similar crystals hasn't been tested.", "Spin–orbit coupling is left out, which can move the gradients at and beside Sn. In our tests it moved some heavy elements' by next to nothing, and Bi's in Bi₂Se₃ by over half.", "The gradients are those of the magnetic state, whose order, uneven filling of the orbitals or slight distortion can give a site a gradient or an asymmetry that the structure's symmetry forbids.", "The remaining notes are on the crystal's structure and ground state.", "r²SCAN puts grey tin, the reference for Sn, about 0.1 eV per atom too far below white tin, the metal (against the real difference in Mehl et al., arXiv:2010.07168). So a metal's formation energy can be about 0.1 eV too high for each Sn atom, as our fit to measured intermetallics also finds, with a wide scatter. That changes its energy above the hull only where elemental Sn is a competing phase.", "A non-collinear magnetic order, of which none was calculated, may be lower.", "r²SCAN can give a metal moments that are too large, or that the real one lacks, and can choose the wrong order.", "r²SCAN's large moments on Mn made several metals' volumes over 5% too large in our tests."], "caution": "The crystal's structure or ground state is in some doubt; see the notes after the results.", "structure": {"cell": {"a": 5.544, "c": 8.899}, "sites": [["Sc", "1a", 0, 0, 0], ["Mn", "6n", 0.4976, 0.5024, 0.2406], ["Ga", "1c", "1/3", "2/3", 0], ["Sn", "1d", "1/3", "2/3", 0.5], ["Sn", "1e", "2/3", "1/3", 0], ["Sn", "1f", "2/3", "1/3", 0.5], ["Sn", "2g", 0, 0, 0.3311]], "relaxed_in": "r²SCAN", "starting_structure": "a calculated one, made by putting other elements into a structure from the Materials Project or the Crystallography Open Database and relaxing it with the learned potential PET-OMat"}, "values": {"sites": {"Sn1": {"isomer_shift_mm_per_s": 2.0, "quadrupole_splitting_mm_per_s": 1.68, "Vzz_1e21_V_per_m2": -19.9, "asymmetry": 0.3, "Vzz_axis": "along c", "contact_hyperfine_field_T": null}, "Sn2": {"isomer_shift_mm_per_s": 1.69, "quadrupole_splitting_mm_per_s": 1.2, "Vzz_1e21_V_per_m2": -14.4, "asymmetry": 0.26, "Vzz_axis": "along c", "contact_hyperfine_field_T": null}, "Sn3": {"isomer_shift_mm_per_s": 2.01, "quadrupole_splitting_mm_per_s": 1.62, "Vzz_1e21_V_per_m2": -19.4, "asymmetry": 0.19, "Vzz_axis": "along c", "contact_hyperfine_field_T": null}, "Sn4": {"isomer_shift_mm_per_s": 1.9, "quadrupole_splitting_mm_per_s": -0.26, "Vzz_1e21_V_per_m2": 3.17, "asymmetry": 0.07, "Vzz_axis": "at 31° to its shortest bond (to Mn)", "contact_hyperfine_field_T": null}}, "mean_isomer_shift_mm_per_s": 1.9}, "ground_state": {"method": "r²SCAN", "program": "dft", "energy_above_hull_meV_per_atom": 9, "magnetic_order": "antiferromagnetic", "kind_of_order_is_decided_in_this_method": false}, "notes_on_the_results": {"notes": ["At Sn1 the calculation gives a contact hyperfine field of size 0.6 T.", "At Sn2 the calculation gives a contact hyperfine field of size 14.4 T.", "At Sn3 the calculation gives a contact hyperfine field of size 8.7 T.", "At Sn4 the calculation gives a contact hyperfine field of size 0.1 T.", "By Löwdin's projections, Sn1's valence shell holds 1.53 s and 2.87 p electrons, of which the p orbital along the axis of Vzz holds 1.16 electrons, and the two across it 0.86 each on average; Sn2's valence shell holds 1.42 s and 3.34 p electrons, of which the p orbital along the axis of Vzz holds 1.23 electrons, and the two across it 1.05 each on average; Sn3's valence shell holds 1.54 s and 2.98 p electrons, of which the p orbital along the axis of Vzz holds 1.22 electrons, and the two across it 0.88 each on average. These counts move charge from anions to cations, so they compare only between sites with like neighbours, and to about 0.03 electron. In our tests such counts followed large changes of a gradient, but not always those of about 10%. In a few test crystals an s electron was worth about +3.6 mm/s of shift, and a p electron −0.4.", "The remaining notes are on the crystal's structure and ground state.", "The magnetic order is undecided, since the lowest states are too close to rank with confidence.", "In its magnetic order, a distortion strains the crystal by up to 0.3% and shifts atoms by up to 0.05 Å, which is averaged out in the structure that is given."]}, "run_times": {"this_property": ["r²SCAN single point with electric field gradients, 2 runs (26 atoms, spin-polarised): 3.7 min (128 k-points) and 3.9 min (224 k-points) on 16 vCPUs (AMD EPYC).", "r²SCAN single point (26 atoms, 300 k-points, spin-polarised): 8.4 min on 16 vCPUs (AMD EPYC).", "Together these used 4.3 vCPU-hours."]}}